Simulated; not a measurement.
{"formula": "La6GeP2S3", "space_group": "C2/m", "property": "electric field gradients and quadrupole couplings", "method": {"name": "r²SCAN+rVV10", "program": "dft", "known_error": "In our tests on 74 crystals, 83 quadrupole couplings of various elements lay typically 10% from the measured ones, and within 25% four times in five, though small ones can be far off."}, "notes": ["The gradients are for atoms at rest. Vzz is the tensor's principal value of largest size. A coupling is the size of eQVzz/h, for the isotope's tabulated quadrupole moment Q (Stone, IAEA, INDC(NDS)-0833, 2021). A site's number counts its element's sites in the structure's order."], "caution": "Some of these results are doubtful; see the notes after them.", "structure": {"cell": {"a": 18.487, "b": 4.251, "c": 8.48, "beta": 103.08}, "sites": [["La", "4i", 0.1665, 0, 0.0868], ["La", "4i", 0.168, 0, 0.5798], ["La", "4i", 0.4989, 0, 0.7491], ["Ge", "2a", 0, 0, 0], ["P", "4i", 0.3321, 0, 0.6649], ["S", "2c", 0, 0, 0.5], ["S", "4i", 0.333, 0, 0.168]], "relaxed_in": "r²SCAN+rVV10", "starting_structure": "a calculated one from the Alexandria database"}, "values": {"sites": {"La1": {"Vzz_1e21_V_per_m2": -3.34, "asymmetry": 0.17, "Vzz_axis": "along its bonds to Ge and S", "isotope": "139La", "quadrupole_coupling_size_MHz": 16.7, "highest_NQR_line_MHz": 3.56}, "La2": {"Vzz_1e21_V_per_m2": 0.71, "asymmetry": 0.1, "Vzz_axis": "at 72° to its shortest bond (to P)", "isotope": "139La", "quadrupole_coupling_size_MHz": 3.56, "highest_NQR_line_MHz": 0.762}, "La3": {"Vzz_1e21_V_per_m2": 3.03, "asymmetry": 0.47, "Vzz_axis": "along its bonds to P and S", "isotope": "139La", "quadrupole_coupling_size_MHz": 15.1, "highest_NQR_line_MHz": 3.16}, "Ge": {"Vzz_1e21_V_per_m2": null}, "P": {"Vzz_1e21_V_per_m2": 0.62, "asymmetry": 0.42}, "S1": {"Vzz_1e21_V_per_m2": -0.98, "asymmetry": 0.06, "isotope": "33S", "quadrupole_coupling_size_MHz": 1.64, "highest_NQR_line_MHz": 0.821}, "S2": {"Vzz_1e21_V_per_m2": -0.93, "asymmetry": 0.04, "isotope": "33S", "quadrupole_coupling_size_MHz": 1.57, "highest_NQR_line_MHz": 0.783}}}, "ground_state": {"method": "r²SCAN+rVV10", "program": "dft", "energy_above_hull_meV_per_atom": 11, "magnetic_order": "none"}, "notes_on_the_results": {"notes": ["In 10²¹ V/m², Vzz comes out as +0.57 (asymmetry 0.19) at Ge. That isn't given as a value, since it changes much with the k-points.", "At La2, a coarser mesh of k-points changes the gradient by 17%.", "At P, S1 and S2, a coarser mesh of k-points may change the gradient by up to a quarter, or by 0.04 × 10²¹ V/m² where it is small."]}, "run_times": {"this_property": ["r²SCAN+rVV10 single point with electric field gradients, 2 runs (12 atoms): 14 s (288 k-points) and 31 s (648 k-points) on 16 vCPUs (AMD EPYC)."]}}